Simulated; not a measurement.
{"material": "amorphous SiO₂/largely crystalline HfO₂ with an oxide layer of 75% B and 25% Li", "family": "dipole layers between amorphous silica and largely crystalline hafnia", "design": {"dopant": "Li", "codopant": "B", "share": 75}, "added_cations_1e14_per_cm2": {"B": 5.44, "Li": 1.81}, "method": "Learned potentials made this structure. NEP89 quenched the two films, and PET-MAD relaxed them, and then, with every mass set to 25 u, melted the middle of the stack at 5000 K, held it at 3200 K for 4.5 ps, cooled it to 1400 K in 9 ps and then to 100 K, and relaxed it. r²SCAN at 500 eV (PAW, Γ point, dipole correction) then relaxed it for up to 12 steps, towards 0.12 eV/Å. Atoms tagged 0 stayed where the potentials put them, and those tagged 2 moved as one body. The undoped stacks' and crystalline oxides' values were calculated beforehand in the DFT code, with the same PAW files. A threshold shift is the vacuum step of a blank, which is the same stack with a layer of HfO₂, less this stack's.", "check_against_measurements": "This method missed its check: for six elements, differences between mean shifts were 0.32 V off, where 0.25 was allowed and predicting no change gives 0.44. That supports a large change's direction, and not its size. The other quantities are unchecked. No measured shift was compared for B. No measured shift was compared for Li.", "limits": "There is no silicon channel, gate metal or fixed charge, and the layer was put at the interface by hand. The potentials have no explicit long-range electrostatics. PET-MAD's energies favour large dipoles more than r²SCAN's do, so it probably exaggerates differences between layers. The slab's free faces can set its gap. The melt's height is fixed by an assumed volume for each oxide, which the added thickness mostly repeats.", "note": "This is one small glass. Its step scatters from glass to glass by 0.6 to 1.2 V, depending on the layer, so only the mean of many is a prediction. A state's shares are as the DFT code divides it among the atoms, and another division would give other shares.", "zero_of_the_shifts": "The blank only adds HfO₂ to HfO₂, which should shift nothing, yet its vacuum step lies 0.26 ± 0.05 V from that of the stack with no layer, for an unknown cause. So the zero of these shifts is unsure by about that much, and those from the blank were mostly more negative than the measured ones.", "threshold_shift_of_all_cells_V": {"mean": -0.619, "standard_error": 0.096, "cells": 128, "mean_from_the_stack_with_no_layer": -0.355}, "r2SCAN": {"vacuum_step_hafnia_less_silica_eV": -0.723, "slab_gap_eV": 4.505, "highest_filled_state_shares": {"Si": 0.0, "O": 0.95, "Hf": 0.05, "B": 0.0, "Li": 0.0}, "lowest_empty_state_shares": {"Si": 0.0, "O": 0.41, "Hf": 0.58, "B": 0.01, "Li": 0.0}, "threshold_shift_V": -0.757, "largest_force_left_eV_per_angstrom": 0.038, "dopants": {"B": {"effective_coordination_number": 2.93, "oxygen_bond_angstrom": 1.369, "share_of_its_oxygens_on_Si": 0.12, "share_of_its_oxygens_on_Hf": 0.81}, "Li": {"effective_coordination_number": 2.88, "oxygen_bond_angstrom": 1.973, "share_of_its_oxygens_on_Si": 0.67, "share_of_its_oxygens_on_Hf": 0.5}}, "Si_O_Si_bridges": 45, "oxygens_on_one_Si": 6, "O_O_bonds": 0}, "structure_from_the_learned_potentials": {"cell_angstrom": [10.5, 10.5, 28.0], "elements": "Si O Si O O O O O O Si O O Si O O O Si O O O Si O O O Si O O O O O Si O Si Si Si Si Si Si O O O O O Si Si O O O Si O O Si O Si Si O O Si O Si O O O O Si O O O O O Si O O Hf O O O O O O O O Hf Hf O Hf O O Hf O O O O O O O O O Hf Hf Hf Hf Hf Hf Hf O Hf O O O O O Hf Hf Hf Hf O O O Hf O O O Hf O O O Hf O O O O O Hf Hf O O O O Hf O Hf O O O O B O Li O O B O O Li B B O B B O O", "tags": "001010011000010001111111000001010000111000110110110101100110010001101110211221221112112121212112221212111221111211212211222211222212122112121221111111111111111111", "positions_angstrom": [[4.132, 8.754, 5.766], [2.688, 8.373, 5.064], [0.868, 0.165, 11.398], [7.721, 10.191, 6.127], [7.968, 8.271, 12.445], [3.812, 10.216, 6.374], [1.936, 1.716, 5.885], [3.842, 2.854, 9.985], [4.498, 8.655, 12.057], [5.612, 3.394, 6.478], [0.353, 2.418, 7.974], [10.269, 0.332, 6.48], [8.254, 7.881, 8.302], [9.37, 2.932, 10.157], [8.756, 3.938, 7.737], [3.432, 5.638, 8.184], [9.342, 2.672, 8.568], [1.586, 1.143, 10.306], [2.339, 7.1, 12.011], [6.274, 1.841, 10.139], [3.796, 7.44, 11.313], [6.05, 4.276, 10.55], [7.921, 2.116, 12.227], [1.239, 6.604, 9.75], [0.407, 1.832, 6.436], [3.043, 1.366, 8.154], [9.001, 9.326, 8.284], [4.945, 4.82, 6.055], [0.233, 7.231, 5.386], [0.954, 9.087, 11.05], [9.237, 6.753, 5.824], [3.483, 7.802, 9.748], [8.638, 3.799, 6.11], [2.546, 6.866, 8.809], [3.883, 5.871, 6.629], [1.753, 7.31, 5.912], [0.999, 7.44, 11.133], [6.422, 1.732, 11.76], [3.922, 0.345, 10.748], [9.83, 2.774, 5.609], [2.514, 5.866, 5.734], [5.71, 3.415, 8.082], [10.466, 2.774, 12.65], [1.126, 2.09, 13.64], [7.04, 8.724, 5.908], [5.76, 4.927, 13.263], [0.104, 8.246, 16.107], [8.46, 1.379, 8.09], [5.416, 3.139, 9.637], [9.764, 0.581, 11.339], [4.424, 7.41, 6.654], [8.464, 7.117, 11.394], [5.634, 8.903, 5.104], [6.069, 5.322, 11.774], [9.403, 2.189, 11.595], [9.16, 6.843, 7.447], [8.917, 5.226, 5.396], [3.106, 1.414, 9.785], [8.112, 7.526, 9.861], [3.354, 1.25, 6.586], [6.888, 8.104, 7.43], [10.06, 6.93, 11.654], [7.098, 3.296, 5.813], [4.581, 2.198, 6.074], [8.854, 0.055, 7.24], [1.365, 0.607, 12.881], [6.255, 0.102, 12.018], [1.863, 7.658, 7.531], [7.626, 5.812, 11.73], [4.88, 6.298, 11.296], [4.65, 10.226, 12.072], [8.114, 7.74, 5.162], [9.094, 1.5, 22.881], [4.393, 2.46, 14.417], [8.11, 5.048, 19.364], [6.285, 1.497, 22.932], [9.095, 5.002, 22.879], [5.2, 8.433, 19.089], [1.355, 3.248, 21.12], [3.851, 8.498, 22.882], [7.894, 10.261, 17.264], [4.967, 4.907, 18.719], [1.367, 8.355, 17.649], [10.39, 10.246, 22.508], [10.302, 8.725, 18.817], [6.571, 1.349, 17.17], [3.846, 1.504, 22.877], [5.159, 1.775, 18.508], [7.723, 1.499, 21.409], [2.205, 10.188, 17.493], [3.886, 6.747, 20.923], [3.019, 7.344, 16.867], [9.101, 8.5, 22.882], [4.443, 4.168, 15.359], [2.707, 8.44, 19.275], [3.842, 5.002, 22.883], [6.284, 4.998, 22.933], [3.88, 3.255, 20.923], [5.672, 5.787, 15.091], [5.14, 6.748, 22.508], [6.576, 8.56, 17.604], [2.474, 5.0, 21.407], [9.127, 3.323, 18.759], [9.114, 6.694, 18.658], [4.199, 6.721, 18.643], [6.606, 3.249, 21.119], [10.392, 6.749, 22.504], [0.653, 6.385, 18.308], [8.434, 7.564, 16.851], [7.984, 1.546, 19.289], [0.459, 4.085, 18.854], [9.132, 3.247, 20.925], [3.856, 3.266, 18.773], [1.556, 1.537, 16.879], [7.722, 4.999, 21.408], [3.881, 10.238, 18.784], [9.134, 10.247, 20.924], [1.036, 4.999, 22.93], [3.166, 0.935, 15.447], [9.198, 10.406, 18.8], [1.035, 1.498, 22.936], [6.292, 8.5, 22.934], [6.609, 10.248, 21.116], [5.135, 3.249, 22.506], [5.599, 6.916, 17.005], [3.79, 6.724, 14.71], [6.61, 6.75, 21.122], [5.142, 10.247, 22.507], [1.359, 10.249, 21.12], [3.885, 10.245, 20.925], [7.846, 8.356, 19.232], [9.135, 6.75, 20.922], [2.634, 3.094, 17.204], [2.478, 8.5, 21.408], [2.471, 1.499, 21.409], [2.75, 1.442, 19.322], [2.457, 3.004, 13.677], [1.361, 6.75, 21.114], [10.345, 1.42, 18.088], [10.386, 3.247, 22.508], [9.159, 4.917, 17.212], [7.727, 8.499, 21.41], [1.042, 8.497, 22.931], [5.297, 10.101, 17.243], [3.258, 9.023, 15.158], [7.837, 3.042, 17.117], [7.75, 7.992, 13.853], [5.934, 1.678, 15.401], [8.135, 10.049, 11.959], [7.334, 4.881, 15.653], [8.839, 8.372, 14.597], [3.474, 10.297, 14.751], [5.254, 2.398, 12.59], [2.514, 5.177, 19.17], [2.906, 4.928, 14.488], [1.197, 5.186, 18.728], [3.39, 7.688, 15.532], [4.081, 0.173, 13.533], [8.089, 4.336, 16.582], [9.292, 8.05, 15.855], [0.593, 1.846, 15.148], [6.632, 7.472, 14.309]]}, "structure_after_r2SCAN": {"cell_angstrom": [10.5, 10.5, 28.0], "elements": "Si O Si O O O O O O Si O O Si O O O Si O O O Si O O O Si O O O O O Si O Si Si Si Si Si Si O O O O O Si Si O O O Si O O Si O Si Si O O Si O Si O O O O Si O O O O O Si O O Hf O O O O O O O O Hf Hf O Hf O O Hf O O O O O O O O O Hf Hf Hf Hf Hf Hf Hf O Hf O O O O O Hf Hf Hf Hf O O O Hf O O O Hf O O O Hf O O O O O Hf Hf O O O O Hf O Hf O O O O B O Li O O B O O Li B B O B B O O", "tags": "001010011000010001111111000001010000111000110110110101100110010001101110211221221112112121212112221212111221111211212211222211222212122112121221111111111111111111", "positions_angstrom": [[4.132, 8.754, 5.766], [2.688, 8.373, 5.064], [0.881, 0.139, 11.376], [7.721, 10.191, 6.127], [7.895, 8.26, 12.356], [3.812, 10.216, 6.374], [1.936, 1.716, 5.885], [3.857, 2.841, 9.989], [4.494, 8.637, 12.034], [5.612, 3.394, 6.478], [0.353, 2.418, 7.974], [10.269, 0.332, 6.48], [8.254, 7.881, 8.302], [9.37, 2.924, 10.157], [8.756, 3.938, 7.737], [3.432, 5.638, 8.184], [9.342, 2.672, 8.568], [1.602, 1.13, 10.3], [2.349, 7.063, 11.98], [6.302, 1.828, 10.101], [3.806, 7.418, 11.295], [6.089, 4.28, 10.48], [7.93, 2.062, 12.213], [1.236, 6.581, 9.735], [0.407, 1.832, 6.436], [3.043, 1.366, 8.154], [9.001, 9.326, 8.284], [4.945, 4.82, 6.055], [0.233, 7.231, 5.386], [0.982, 9.067, 11.019], [9.237, 6.753, 5.824], [3.479, 7.808, 9.734], [8.638, 3.799, 6.11], [2.546, 6.866, 8.809], [3.883, 5.871, 6.629], [1.753, 7.31, 5.912], [1.006, 7.422, 11.118], [6.435, 1.695, 11.719], [3.949, 0.31, 10.684], [9.83, 2.774, 5.609], [2.514, 5.866, 5.734], [5.71, 3.415, 8.082], [10.466, 2.737, 12.638], [1.124, 2.046, 13.619], [7.04, 8.724, 5.908], [5.732, 4.859, 13.168], [0.114, 8.16, 15.884], [8.46, 1.379, 8.09], [5.427, 3.12, 9.628], [9.778, 0.553, 11.306], [4.424, 7.41, 6.654], [8.462, 7.094, 11.368], [5.634, 8.903, 5.104], [6.088, 5.307, 11.71], [9.41, 2.156, 11.58], [9.16, 6.843, 7.447], [8.917, 5.226, 5.396], [3.118, 1.405, 9.777], [8.109, 7.486, 9.839], [3.354, 1.25, 6.586], [6.888, 8.104, 7.43], [10.057, 6.942, 11.646], [7.098, 3.296, 5.813], [4.581, 2.198, 6.074], [8.854, 0.055, 7.24], [1.374, 0.567, 12.86], [6.273, 0.065, 11.964], [1.863, 7.658, 7.531], [7.656, 5.774, 11.722], [4.926, 6.31, 11.221], [4.668, 10.202, 12.011], [8.114, 7.74, 5.162], [9.066, 1.413, 22.657], [4.395, 2.432, 14.337], [8.087, 4.964, 19.139], [6.257, 1.411, 22.707], [9.067, 4.915, 22.654], [5.192, 8.379, 18.881], [1.327, 3.162, 20.895], [3.822, 8.412, 22.658], [7.908, 10.168, 17.042], [4.976, 4.842, 18.572], [1.364, 8.273, 17.44], [10.361, 10.16, 22.284], [10.296, 8.649, 18.593], [6.595, 1.263, 17.013], [3.817, 1.418, 22.653], [5.129, 1.677, 18.31], [7.694, 1.413, 21.184], [2.206, 10.087, 17.317], [3.858, 6.661, 20.698], [3.023, 7.262, 16.674], [9.073, 8.414, 22.657], [4.462, 4.125, 15.317], [2.698, 8.334, 19.066], [3.814, 4.916, 22.658], [6.256, 4.911, 22.708], [3.852, 3.169, 20.698], [5.681, 5.723, 14.983], [5.111, 6.662, 22.284], [6.573, 8.474, 17.39], [2.446, 4.913, 21.182], [9.126, 3.239, 18.545], [9.114, 6.598, 18.448], [4.189, 6.648, 18.474], [6.577, 3.162, 20.894], [10.364, 6.662, 22.279], [0.651, 6.309, 18.085], [8.448, 7.485, 16.653], [7.929, 1.452, 19.052], [0.444, 4.023, 18.674], [9.103, 3.161, 20.7], [3.872, 3.21, 18.564], [1.585, 1.482, 16.835], [7.694, 4.913, 21.183], [3.891, 10.156, 18.564], [9.106, 10.161, 20.7], [1.007, 4.913, 22.705], [3.191, 0.892, 15.38], [9.178, 10.314, 18.597], [1.007, 1.411, 22.711], [6.263, 8.414, 22.709], [6.58, 10.161, 20.892], [5.106, 3.163, 22.282], [5.601, 6.809, 16.856], [3.806, 6.669, 14.531], [6.582, 6.664, 20.897], [5.114, 10.161, 22.282], [1.33, 10.163, 20.895], [3.857, 10.159, 20.701], [7.835, 8.273, 19.014], [9.107, 6.664, 20.697], [2.624, 3.09, 17.018], [2.449, 8.414, 21.184], [2.443, 1.413, 21.184], [2.696, 1.375, 19.06], [2.446, 2.968, 13.644], [1.333, 6.664, 20.89], [10.327, 1.349, 17.957], [10.357, 3.161, 22.284], [9.184, 4.821, 17.005], [7.698, 8.413, 21.185], [1.013, 8.411, 22.707], [5.306, 10.021, 17.033], [3.241, 8.971, 14.992], [7.852, 2.954, 16.894], [7.7, 8.014, 13.764], [5.95, 1.63, 15.257], [8.166, 10.074, 12.035], [7.37, 4.81, 15.438], [8.79, 8.458, 14.47], [3.485, 10.264, 14.661], [5.25, 2.37, 12.508], [2.506, 5.109, 18.952], [2.862, 4.861, 14.552], [1.189, 5.114, 18.514], [3.398, 7.632, 15.35], [4.101, 0.174, 13.46], [8.117, 4.247, 16.362], [9.288, 8.021, 15.679], [0.584, 1.775, 15.115], [6.606, 7.475, 14.255]]}, "run_times": ["melt and quench of 2 cells with the learned potential PET-MAD, 64 runs (162 atoms): 2,270 to 5,914 s each on 4 vCPUs (AMD EPYC, Intel Xeon).", "r²SCAN relaxation, 128 runs (162 atoms): 100 to 643 s each on 16 vCPUs (AMD EPYC, Intel Xeon).", "HSE06 single point, 4 runs (162 atoms): 391 to 588 s each on 16 vCPUs (AMD EPYC)."]}